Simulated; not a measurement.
{"formula": "CaNi4Sn2", "space_group": "I4/mcm", "property": "surface energy and work function", "of": {"face": "(1 1 0)", "terminations": ["2 Ca, with Sn at 0.98 Å beneath it as cut", "Sn, with 2 Ni at 0.22 Å beneath it as cut"]}, "method": {"name": "r²SCAN on a slab", "program": "dft", "known_error": "In our r²SCAN tests, work functions were 0.2 eV too low on average and up to 0.7 (37 faces of 16 crystals), and five elements' mean surface energies within 21% of measurement; compounds' are untested."}, "notes": ["The slab has no spin, so any moment that Ni would take up at the face is left out.", "The surface stress is rough: in our test on one face of a metal, it went from 0.8 to 1.9 N/m with the mesh and the thickness.", "The cut breaks 19.0 Ca–Ni (3.03 Å), 19.0 Ca–Sn (3.47 Å), 9.5 Ni–Sn (2.53 Å) and 4.8 Ni–Ni (2.75 Å) bonds per nm², for the two new faces together.", "The slab's two sides differ, so its energy and stress are their means, and any pair of numbers is in the order of the terminations.", "The slab is bare and stoichiometric. A learned potential (PET-OMat) chose its cut and starting positions, from which r²SCAN relaxed it, with its middle held. A reconstruction may have been missed, and no other thickness was tried.", "The values leave out spin–orbit coupling."], "values": {"mean_surface_energy_J_per_m2": 1.39, "work_function_eV": [2.6, 4.49], "mean_tensile_surface_stress_averaged_over_directions_N_per_m": 0.4, "outer_atoms_move_out_from_slab_middle_A": [{"Ca": -0.23}, {"Sn": -0.08}]}, "structure": {"cell": {"a": 7.652, "c": 7.774}, "sites": [["Ca", "4a", 0, 0, 0.25], ["Ni", "16l", 0.1388, 0.6388, 0.1645], ["Sn", "8h", 0.341, 0.841, 0]], "relaxed_in": "r²SCAN", "starting_structure": "a calculated one from the Materials Project", "slab": {"atoms": 28, "thickness_A": 10.8, "surface_cell": {"a": 6.66, "b": 6.66, "gamma": 108.6}}}, "ground_state": {"method": "r²SCAN", "program": "dft", "energy_above_hull_meV_per_atom": 0, "magnetic_order": "none"}, "notes_on_the_results": {"notes": ["Another cut of this face gives 1.34 J/m²."]}, "run_times": {"this_property": ["The learned potential PET-OMat, first guess at the structure, which DFT may not use (14 atoms): 9 s on 4 vCPUs (AMD EPYC).", "The learned potential PET-OMat, screening and relaxations of candidate slabs, 3 runs (at most 112 atoms): from 79 s (1 face) to 4.3 min (12 faces) on 16 vCPUs (AMD EPYC), summing to 7.6 min.", "r²SCAN relaxation in a fixed cell, 4 runs (cell with vacuum): from 47 s (28 atoms, 36 k-points, 4 steps) to 2.1 min (70 atoms, 15 k-points, 4 steps) on 16 vCPUs (Intel Xeon), summing to 4.9 min.", "r²SCAN single point, 7 runs: from 52 s (28 atoms, 81 k-points, cell with vacuum) to 3.2 min (70 atoms, 49 k-points, cell with vacuum) on 16 vCPUs (Intel Xeon), summing to 10 min.", "Together these used 6.1 vCPU-hours.", "These runs were for 4 cuts of its faces together."]}}